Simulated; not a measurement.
{"formula": "Sr3(PO4)2", "space_group": "R-3m", "property": "the elastic constants, and the bulk, shear and Young's moduli", "method": {"name": "small strains, starting from the crystal as relaxed in vdW-DF3-opt2", "program": "VASP 6.6.1", "run_in": "vdW-DF3-opt2", "as_run": ["VASP strained the relaxed crystal, in vdW-DF3-opt2."], "in_general": "The cell is strained slightly along each independent direction, its atoms are relaxed, and the elastic constants are read from the stresses, in the ground state's own method and magnetic order. The moduli are Hill's means for a dense polycrystal at 0 K. They say how a perfect crystal gives at first, and nothing of when it yields or breaks. Our DFT code, VASP or ABINIT gives the forces and stresses, and our own scripts fit the constants to them. Outside our DFT code they also relax the atoms, and they correct VASP's stress for its cutoff."}, "notes": ["VASP strained the relaxed crystal, in vdW-DF3-opt2."], "structure": {"cell": {"a": 5.381, "c": 19.792}, "sites": [["Sr", "3a", 0, 0, 0], ["Sr", "6c", 0, 0, 0.2064], ["P", "6c", 0, 0, 0.4068], ["O", "6c", 0, 0, 0.3289], ["O", "18h", 0.1573, 0.8427, 0.5665]], "relaxed_in": "vdW-DF3-opt2", "starting_structure": "a measured one from the Crystallography Open Database"}, "values": {"bulk_modulus_in_GPa": 97, "shear_modulus_in_GPa": 50, "Young's_modulus_in_GPa": 129}, "notes_on_the_results": {"notes": ["Elastic constants in GPa (atoms relaxed under strains of about 1%, x along a and y in the plane of a and b): C₁₁ = 158, C₁₂ = 63.7, C₁₃ = 55.9, C₃₃ = 206, C₄₄ = 48.2, C₁₄ = −9.6.", "A polycrystal, by Hill's mean: bulk modulus 96.6 GPa, shear modulus 50.4 GPa, Young's modulus 129 GPa, Poisson's ratio 0.28."]}, "run_times": {"this_calculation": ["The learned potential PET-OMat, finite-difference Hessian to precondition DFT's relaxation, 5 runs (13 atoms): 10 to 13 s each on 4 vCPUs (AMD EPYC), summing to 56 s.", "VASP, vdW-DF3-opt2 relaxation in a fixed cell for the elastic constants, 5 runs (13 atoms, 128 k-points): from 92 s (2 steps) to 6.9 min (5 steps) on 16 vCPUs (AMD EPYC), summing to 24 min.", "Together these used 6.5 vCPU-hours."]}}